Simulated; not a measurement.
{"formula": "CsBiCo2Cl8", "space_group": "R-3", "property": "magnetic ordering temperature, exchange couplings and magnons", "method": {"name": "r²SCAN+U+rVV10 (U = 2.3 eV on Co) fit to collinear orders' energies, with a classical Monte Carlo", "program": "The DFT code and UppASD 6.0.2", "known_error": "On oxides and fluorides with a U it was mostly too low, and came within a quarter of the measured ordering temperature for 7 of 9 in our first test but only 1 of 11 in a second, where it gave 0.1 to 2 times the measured one, and it was far too high for a ferromagnetic iodide."}, "notes": ["These values belong to the calculated collinear order, which may well not be the real one, and another order would have others.", "The couplings are from the energies of collinear orders, with the relaxed crystal held. 12 runs were made, in cells of up to 24 atoms. The k-meshes have 16 to 32 points.", "The model leaves out anisotropy, which can hold a collinear order against a small gain.", "The Curie–Weiss temperature is much rougher than an ordering temperature, and can have the wrong sign where couplings compete.", "A coupling's neighbours are the number of such pairs that an atom of its first site has, on average.", "With the same couplings, quantum spins S would have mean-field and Curie–Weiss temperatures (S + 1)/S times as large as these classical ones.", "With a U the couplings and magnons may still be too strong. Classical spins order too low, which can hide that in the temperature.", "The values leave out spin–orbit coupling.", "The remaining notes are on the crystal's structure and ground state.", "In our tests on five chlorides and bromides, the gap in r²SCAN with a U was up to 1.5 eV too narrow.", "With spin–orbit coupling a gap in r²SCAN+U+rVV10 is usually too narrow, so it needn't be nearer the real one than the gap without.", "r²SCAN+U+rVV10 can choose the wrong magnetic order, or give one to a crystal that really has none."], "caution": "Some of these results are doubtful; see the notes after them.", "values": {"neel_temperature_K": null, "mean_field_temperature_K": null, "curie_weiss_temperature_K": -1.9, "model_keeps_the_order": false, "magnon_bandwidth_meV": null, "mean_spins_with_what_they_induce_μB": {"Co": 3.0}, "chief_couplings": [{"pair": "Co–Co", "distance_Å": 5.88, "neighbours": 3, "spins": "opposed", "J_meV": 0.05}, {"pair": "Co–Co", "distance_Å": 5.96, "neighbours": 3, "spins": "opposed", "J_meV": -0.05}, {"pair": "Co–Co", "distance_Å": 6.44, "neighbours": 6, "spins": "parallel", "J_meV": 0.01}, {"pair": "Co–Co", "distance_Å": 8.72, "neighbours": 3, "spins": "opposed", "J_meV": 0.0}, {"pair": "Co–Co", "distance_Å": 8.77, "neighbours": 3, "spins": "opposed", "J_meV": -0.19}]}, "structure": {"cell": {"a": 6.436, "c": 27.657}, "sites": [["Cs", "3a", 0, 0, 0], ["Bi", "3b", 0, 0, 0.5], ["Co", "6c", 0, 0, 0.2509], ["Cl", "6c", 0, 0, 0.3306], ["Cl", "18f", -0.0127, 0.3401, 0.4436]], "relaxed_in": "r²SCAN+U+rVV10 (U = 2.3 eV on Co)", "starting_structure": "a calculated one from the Alexandria database"}, "ground_state": {"method": "r²SCAN+U+rVV10", "program": "dft", "energy_above_hull_meV_per_atom": 55, "magnetic_order": "antiferromagnetic"}, "notes_on_the_results": {"notes": ["They are fitted to E = −Σ J e·e over pairs of unit vectors, so a positive J favours parallel spins. There are 5 couplings, out to 8.8 Å, which take in those of longer bonds. The fit misses the energies by 0.00 meV per spin, where those energies span 0.86 meV per spin. One of the orders lies 0.16 meV per spin below the calculated order.", "All of one atom's couplings add up to: Co +0.60 meV. In such a sum each counts as positive where it favours this order. In the model, parallel spins lie 0.55 meV per spin above this order, with the structure held.", "Cooled in UppASD, the model ends in another collinear order, 0.16 meV per spin below this order. That gain is 34.3% of the cooled state's energy. In that state the Co–Co pairs at 5.88 Å that are opposed in this order have a mean cosine of +1.00, and the Co–Co pairs at 8.72 Å that are opposed in this order have a mean cosine of +1.00.", "In a classical Monte Carlo (UppASD) the cooled state orders at 2.8 K, against 3.5 K in mean field. Since that state isn't the collinear order that was calculated, neither of its temperatures is given as a value. The order's stiffness depends on distant couplings, which stand in for all longer ones, so the Monte Carlo's figure is rough.", "The remaining notes are on the crystal's structure and ground state.", "The crystal's relaxation moved far from the starting structure."]}, "run_times": {"this_property": ["r²SCAN+U+rVV10 single point, 2 runs (12 atoms, 32 k-points, spin-polarised): 16 to 22 s each on 4 vCPUs (Intel Xeon).", "r²SCAN+U+rVV10 single point, 10 runs (24 atoms, spin-polarised): from 10 s (16 k-points) to 26 s (18 k-points) on 16 vCPUs (Intel Xeon), summing to 2.8 min.", "UppASD, classical Heisenberg Monte Carlo temperature scan with the model's ground state (2 spins and 18 couplings per cell, supercells of some thousands of spins): 37 s on 16 vCPUs (AMD EPYC).", "Together these used 56 vCPU-minutes."]}}